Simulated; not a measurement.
{"material": "amorphous Nb₇₁Te₂₉ oxide", "family": "optical oxide films and glasses", "design": {"base": "Nb", "second": "Te", "second_percent": 29, "third": null, "third_percent": 0, "fourth": null, "fourth_percent": 0}, "nominal_atomic_percent": {"Nb": 21.16, "O": 70.19, "Te": 8.64}, "method": "The learned potential PET-MAD-S 1.6 cooled 6 melts of about 104 atoms (starting temperature 3300 to 3900 K) at 73 to 87 K/ps, with its pressure corrected to DFT's, to 45% of their starting temperature, and then to 300 K in a few ps. r²SCAN+rVV10 then relaxed each glass's atoms and volume at 0 K. Springs kept the hot anions from pairing. So fast a quench leaves more disorder than a real glass has, and the composition may really crystallise or unmix. VASP then calculated the cells in r²SCAN+rVV10 at one k-point, without spin. A learned potential proposes how the ions follow a strain or a field, and directions in which it slides are pinned. That can leave one cell's modulus a fifth too high. The moduli are Voigt's averages, an upper bound. Neighbours are counted within 1.32 times the cation's usual distance to its three nearest anions, and their means are over the cations. The mean bond length averages each kind of bond's median. The formation energy is from the elements' crystals and molecules, with no correction. The electrons' responses are plain r²SCAN's. The spectrum is of independent electrons on a finer mesh, with the empty bands raised by HSE06's shift. Tauc's line is fitted where α is 30,000 to 200,000 per cm, and no gap is given where it ends well below the cells' lowest transitions. The index is at 633 nm, from ε∞ in a finite field, with that spectrum's dispersion.", "check_against_measurements": {"summary": "Against measurements on dense films and bulk glasses of oxides and oxynitrides, this method's mean error, and its root-mean-square error in a change, were: density 1% low and 5% (45 cases); Young's modulus 18% low and 21% (29 cases); index 1% high and 3% (34 cases); dielectric constant κ 3% low and 37% (76 cases); Tauc gap 13% low and 23% (31 cases, and 1 with no value). Over amorphous materials of all sorts, they were 1% high and 2% for 50 bond lengths, and 1% high and 13% for 53 coordination numbers. No formation energy or thermal conductivity was compared.", "properties": {"density": {"bar": "met", "least_change_taken_as_resolved": "12%"}, "Young's modulus": {"bar": "missed, with an error in a change of 21% (23% among films), against a bar of 11% and 64% for predicting no change", "least_change_taken_as_resolved": "26%"}, "refractive index": {"bar": "missed, with an error in a change of 4.1% among films, against a bar of 3.5% and 19% for predicting no change", "least_change_taken_as_resolved": "7%"}, "dielectric constant κ": {"bar": "missed, with an error in a change of 37% (45% among films), against a bar of 15% and 90% for predicting no change", "least_change_taken_as_resolved": "57%"}, "Tauc gap": {"bar": "missed, with an error in a change of 23%, against a bar of 9% and 39% for predicting no change", "least_change_taken_as_resolved": "26%"}, "mean bond length": {"bar": "missed, with an error in a change of 2.7% among films, against a bar of 2% and 22% for predicting no change", "least_change_taken_as_resolved": "4%"}, "mean coordination number": {"bar": "missed, with an error in a change of 13% (15% among films), against a bar of 10% and 69% for predicting no change", "least_change_taken_as_resolved": "17%"}}}, "density_g_per_cm3": {"mean": 4.622, "standard_error": 0.09, "cells": 6}, "youngs_modulus_gpa": {"mean": 62.489, "standard_error": 3.359, "cells": 6}, "refractive_index": {"mean": 2.181, "standard_error": 0.031, "cells": 4}, "static_dielectric_constant": {"mean": 25.681, "standard_error": 0.998, "cells": 4}, "tauc_gap_ev": {"mean": 3.92, "standard_error": 0.037, "cells": 4}, "mean_coordination": {"mean": 5.102, "standard_error": 0.05, "cells": 6}, "mean_bond_length_angstrom": {"mean": 1.953, "standard_error": 0.003, "cells": 6}, "formation_energy_ev_per_atom": {"mean": -2.392, "standard_error": 0.005, "cells": 6}, "neighbours": {"Nb": {"O": {"number": 5.644, "median_distance_angstrom": 1.962}}, "O": {"Nb": {"number": 1.701, "median_distance_angstrom": 1.962}, "Te": {"number": 0.466, "median_distance_angstrom": 1.92}}, "Te": {"O": {"number": 3.778, "median_distance_angstrom": 1.92}}}, "spectrum": {"note": "Near and below the gap it includes the defect states that so fast a quench leaves.", "photon_energy_ev": [2.9, 3.4, 3.9, 4.4, 4.9, 5.4, 5.9, 6.4, 6.9], "epsilon_2": [0.0, 0.0, 0.036, 0.722, 2.567, 4.885, 6.08, 6.15, 5.702]}, "notes_on_the_results": {"remarks": ["HSE06's highest filled and lowest empty levels at Γ, which may be a defect's, lie 4.06, 3.74, 3.79, 4.05 eV apart in the cells. It puts the six levels on each side of the gap 0.98 eV further apart, on average, than r²SCAN does.", "Tauc's line is fitted to the cells' mean r²SCAN spectrum of independent electrons, raised by that much, where α is 30,000 to 200,000 cm⁻¹. α first reaches 10,000 cm⁻¹ at 4.10 eV and 100,000 cm⁻¹ at 4.60 eV.", "The cells' own indices are 2.262, 2.172, 2.178, 2.111, and those cells' mean density is 4.683 g/cm³."]}, "run_times": ["melt and quench on the learned potential PET-MAD-S 1.6 (with VASP's single points, to correct its pressure), 6 runs (104 atoms): 7,315 to 8,002 s each on 4 vCPUs (AMD EPYC).", "r²SCAN+rVV10 relaxation in VASP, 6 runs (104 atoms): 481 to 1,300 s each on 16 vCPUs (AMD EPYC, Intel Xeon).", "r²SCAN response to a field in VASP, 4 runs (104 atoms): 2,288 to 5,739 s each on 16 vCPUs (AMD EPYC, Intel Xeon).", "r²SCAN+rVV10 force constants in VASP, 4 runs (104 atoms): 452 to 1,067 s each on 16 vCPUs (AMD EPYC, Intel Xeon).", "r²SCAN+rVV10 elastic constants in VASP, 6 runs (104 atoms): 799 to 2,028 s each on 16 vCPUs (AMD EPYC, Intel Xeon).", "HSE06 levels in VASP, 4 runs (104 atoms): 188 to 411 s each on 16 vCPUs (AMD EPYC, Intel Xeon).", "r²SCAN optical spectrum in VASP, 4 runs (104 atoms): 678 to 1,278 s each on 16 vCPUs (AMD EPYC).", "r²SCAN response to a field in VASP (again, by damped steps, as the Born charges had missed their sum rule) (104 atoms): 5,097 s on 16 vCPUs (AMD EPYC)."]}